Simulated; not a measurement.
{"formula": "C11H8O3", "space_group": "P-1", "property": "electric field gradients and quadrupole couplings", "method": {"name": "r²SCAN+rVV10", "program": "dft", "known_error": "In our tests on 74 crystals, 83 quadrupole couplings of various elements lay typically 10% from the measured ones, and within 25% four times in five, though small ones can be far off."}, "notes": ["The gradients are for atoms at rest. Vzz is the tensor's principal value of largest size. A coupling is the size of eQVzz/h, for the isotope's tabulated quadrupole moment Q (Stone, IAEA, INDC(NDS)-0833, 2021). A site's number counts its element's sites in the structure's order.", "Our tests had no ²H. Where water or a CH₃, NH₃ or NH₄ group turns, a measured coupling is an average, and can be far smaller.", "The remaining notes are on the crystal's structure and ground state.", "In a crystal of molecules, the gap in r²SCAN+rVV10 was typically 35 to 45% narrower than by G₀W₀ in our tests."], "values": {"sites": {"C1": {"Vzz_1e21_V_per_m2": 3.29, "asymmetry": 0.03}, "C2": {"Vzz_1e21_V_per_m2": 2.06, "asymmetry": 0.29}, "C3": {"Vzz_1e21_V_per_m2": 5.08, "asymmetry": 0.24}, "C4": {"Vzz_1e21_V_per_m2": 1.24, "asymmetry": 0.16}, "C5": {"Vzz_1e21_V_per_m2": 4.13, "asymmetry": 0.19}, "C6": {"Vzz_1e21_V_per_m2": -3.86, "asymmetry": 0.59}, "C7": {"Vzz_1e21_V_per_m2": 2.57, "asymmetry": 0.31}, "C8": {"Vzz_1e21_V_per_m2": 3.14, "asymmetry": 0.13}, "C9": {"Vzz_1e21_V_per_m2": 3.1, "asymmetry": 0.21}, "C10": {"Vzz_1e21_V_per_m2": -4.85, "asymmetry": 0.34}, "C11": {"Vzz_1e21_V_per_m2": 0.86, "asymmetry": 0.53}, "H1": {"Vzz_1e21_V_per_m2": 2.82, "asymmetry": 0.06, "isotope": "2H", "quadrupole_coupling_size_MHz": 0.195, "highest_NQR_line_MHz": 0.149}, "H2": {"Vzz_1e21_V_per_m2": 2.47, "asymmetry": 0.03, "isotope": "2H", "quadrupole_coupling_size_MHz": 0.171, "highest_NQR_line_MHz": 0.13}, "H3": {"Vzz_1e21_V_per_m2": 2.86, "asymmetry": 0.07, "isotope": "2H", "quadrupole_coupling_size_MHz": 0.198, "highest_NQR_line_MHz": 0.152}, "H4": {"Vzz_1e21_V_per_m2": 2.78, "asymmetry": 0.0, "isotope": "2H", "quadrupole_coupling_size_MHz": 0.192, "highest_NQR_line_MHz": 0.144}, "H5": {"Vzz_1e21_V_per_m2": 2.81, "asymmetry": 0.06, "isotope": "2H", "quadrupole_coupling_size_MHz": 0.194, "highest_NQR_line_MHz": 0.148}, "H6": {"Vzz_1e21_V_per_m2": 2.83, "asymmetry": 0.04, "isotope": "2H", "quadrupole_coupling_size_MHz": 0.196, "highest_NQR_line_MHz": 0.149}, "H7": {"Vzz_1e21_V_per_m2": 2.71, "asymmetry": 0.06, "isotope": "2H", "quadrupole_coupling_size_MHz": 0.188, "highest_NQR_line_MHz": 0.143}, "H8": {"Vzz_1e21_V_per_m2": 2.76, "asymmetry": 0.03, "isotope": "2H", "quadrupole_coupling_size_MHz": 0.19, "highest_NQR_line_MHz": 0.144}, "O1": {"Vzz_1e21_V_per_m2": -18.0, "asymmetry": 0.31, "Vzz_axis": "at 89° to its shortest bond (to C)", "isotope": "17O", "quadrupole_coupling_size_MHz": 11.2, "highest_NQR_line_MHz": 3.29}, "O2": {"Vzz_1e21_V_per_m2": -16.5, "asymmetry": 0.02, "Vzz_axis": "at 90° to its shortest bond (to C)", "isotope": "17O", "quadrupole_coupling_size_MHz": 10.2, "highest_NQR_line_MHz": 3.07}, "O3": {"Vzz_1e21_V_per_m2": 14.5, "asymmetry": 0.06, "Vzz_axis": "at 31° to its shortest bond (to C)", "isotope": "17O", "quadrupole_coupling_size_MHz": 8.98, "highest_NQR_line_MHz": 2.69}}}, "structure": {"cell": {"a": 6.612, "b": 6.738, "c": 10.07, "alpha": 72.6, "beta": 85.02, "gamma": 68.63}, "sites": [["C", "2i", 0.0205, 0.1905, 0.3445], ["C", "2i", 0.0656, 0.7439, 0.9341], ["C", "2i", 0.0733, 0.2989, 0.6844], ["C", "2i", 0.0872, 0.2664, 0.8342], ["C", "2i", 0.1048, 0.7159, 0.0811], ["C", "2i", 0.1445, 0.2039, 0.1141], ["C", "2i", 0.1903, 0.1672, 0.253], ["C", "2i", 0.1946, 0.7518, 0.6998], ["C", "2i", 0.234, 0.7217, 0.8389], ["C", "2i", 0.2825, 0.2246, 0.8919], ["C", "2i", 0.3756, 0.724, 0.5989], ["H", "2i", 0.055, 0.17, 0.452], ["H", "2i", 0.093, 0.6511, 0.357], ["H", "2i", 0.3559, 0.1242, 0.287], ["H", "2i", 0.4028, 0.8811, 0.5528], ["H", "2i", 0.3976, 0.6754, 0.8781], ["H", "2i", 0.339, 0.6731, 0.5135], ["H", "2i", 0.4284, 0.2174, 0.8327], ["H", "2i", 0.473, 0.3996, 0.3496], ["O", "2i", 0.2292, 0.2744, 0.6085], ["O", "2i", 0.285, 0.6822, 0.1273], ["O", "2i", 0.3165, 0.1901, 0.0259]], "relaxed_in": "r²SCAN+rVV10", "starting_structure": "a measured one from the Crystallography Open Database"}, "ground_state": {"method": "r²SCAN+rVV10", "program": "dft", "energy_above_hull_meV_per_atom": 250, "magnetic_order": "none"}, "notes_on_the_results": {"notes": ["By Löwdin's projections, O1's p orbital along the axis of Vzz holds 1.85 electrons, and the two across it 1.43 each on average; O2's p orbital along the axis of Vzz holds 1.85 electrons, and the two across it 1.46 each on average; O3's p orbital along the axis of Vzz holds 1.27 electrons, and the two across it 1.67 each on average. These counts move charge from anions to cations, so they compare only between sites with like neighbours, and to about 0.03 electron. In our tests such counts followed large changes of a gradient, but not always those of about 10%.", "The remaining notes are on the crystal's structure and ground state.", "Its volume ends 9% smaller than in the measured structure from which it began. The calculation leaves out thermal and zero-point expansion."]}, "run_times": {"this_property": ["r²SCAN+rVV10 single point with electric field gradients (44 atoms, 120 k-points): 14 s on 16 vCPUs (AMD EPYC).", "r²SCAN+rVV10 single point (44 atoms, 120 k-points): 42 s on 16 vCPUs (Intel Xeon).", "Together these used 15 vCPU-minutes."]}}